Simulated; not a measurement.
{"formula": "Mg4Ag2In5", "space_group": "P2/m", "property": "Bader charges", "method": {"name": "r²SCAN, with Bader's analysis of the density", "program": "our DFT code", "known_error": "In our tests on over 100 crystals, our DFT code's and VASP's mean charges of an element differed by 0.01 e in the median, and by about 0.3 e at most, in perchlorates, where our DFT code's match a calculation with all the electrons."}, "notes": ["Sites are numbered by element in the order of the structure's list, and are given only where an element's atoms differ by 0.05 e or more.", "A Bader charge is not an oxidation state: in a salt it's usually smaller, and in an alloy it also counts how the atoms share the space.", "Our own script averages the atoms' charges, and gives any maximum of the density on a bond between two like atoms of a non-metal or metalloid to those atoms.", "Electrons between the atoms, as in an electride, count as an atom's unless the density has a maximum there."], "values": {"mean_charges_e": {"Mg": 1.52, "Ag": -1.33, "In": -0.69}, "charges_of_unlike_sites_e": {"In1": -0.69, "In2": -0.65, "In3": -0.72}, "mean_basin_volumes_Å3": {"Mg": 7.1, "Ag": 28.3, "In": 31.1}}, "structure": {"cell": {"a": 7.763, "b": 3.23, "c": 9.59, "beta": 92.75}, "sites": [["Mg", "2m", 0.2714, 0, 0.577], ["Mg", "2m", 0.2986, 0, 0.1348], ["Ag", "2n", 0.4179, 0.5, 0.3655], ["In", "1b", 0, 0.5, 0], ["In", "2n", 0.043, 0.5, 0.329], ["In", "2n", 0.352, 0.5, 0.8615]], "relaxed_in": "r²SCAN", "starting_structure": "a calculated one from the Alexandria database"}, "ground_state": {"method": "r²SCAN", "program": "our DFT code", "energy_above_hull_meV_per_atom": 0, "magnetic_order": "none"}, "run_times": {"this_property": ["Our DFT code, r²SCAN single point with Bader charges (11 atoms, 360 k-points): 16 s on 16 vCPUs (AMD EPYC)."]}}